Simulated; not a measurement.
{"title": "Ligand exchange on a hydrogen-ended face, on Si(100)-(2×1), with one H on each dimer atom: Ir(acac)₃ binds at Si–H and loses acac as Hacac", "sort": "ligand exchange on a hydrogen-ended face", "process": "Steps of this sort occur in a precursor's half-cycle of atomic layer deposition. These molecules and this surface are one of many combinations that were calculated for comparison, and need not be a working process.", "equation": "Si–H* + Ir(acac)₃ → Si–Ir(acac)₂* + Hacac", "notation": "A star marks what is bound to the surface. acac is acetylacetonato.", "surface": "Si(100)-(2×1), with one H on each dimer atom", "molecules": ["Ir(acac)₃, tris(acetylacetonato)iridium", "Hacac, acetylacetone (enol)"], "series": [{"series": "on several surfaces: Ir(acac)₃ binds at X–H and loses acac as Hacac", "what_changes": "the surface", "here": "Si(100)-(2×1), with one H on each dimer atom"}, {"series": "on Si(100)-(2×1), with one H on each dimer atom: M(acac)₃ binds at Si–H and loses acac as Hacac", "what_changes": "the central atom M", "here": "Ir"}], "method": {"slab": "The slab was cut from the bulk crystal, with 7 atomic layers and an H-capped back. The lowest 2 layers and their H are held. The cell has r²SCAN+rVV10's own lattice constants. This is the flat monohydride, whereas a wafer that was last cleaned in HF is rougher and richer in H. For this record DFT relaxed all but the 32 held atoms of the slab's 80 (Si₅₆H₂₄), in a periodic cell of 10.87 by 10.87 Å at 90° (1.18 nm²) that is 30 Å high.", "dft": "Plane-wave PAW DFT in our DFT code, with a cutoff of 570 eV (around which the plane waves fade out), a 2×2 mesh of k-points shifted from Γ by 0.5 and 0.5 of a step, Gaussian smearing of 0.01 eV and a dipole correction. Each gas is one molecule in a box, at the same cutoff. Structures were converged on r²SCAN+rVV10's own forces, to 0.03 eV/Å unless a doubt says otherwise, by our optimiser, in which a learned potential only chooses the next point. Each energy is then a single point with a search for lower electronic states, magnetic ones included. The values in HSE06-D3(BJ), rev-vdW-DF2 and RPBE are such single points on r²SCAN+rVV10's structures, and not those methods' own minima or saddles. RPBE has no dispersion term, so can put a state that dispersion binds, as it does a large adsorbed molecule, far too high.", "search": "Paths were searched with the potential PET-MAD (PET-MAD-S 1.6, learned from r²SCAN without spin), with D3(BJ) added. From 2 choices of reacting atoms it relaxed 347 poses with the bonds half made, tried to climb from 51 of them to saddles, and drove the bonds from 20 other starts, and found 66 paths, repeats included. A second learned potential made 182 further searches for saddles and relaxed 200 poses of the adsorbed gas. 4 of the lowest paths were then tried in DFT. Each saddle has a negative curvature in DFT, and was followed down on both sides. A lower path, or another reaction altogether, may exist. Any barrier between the gas and the path's start wasn't searched for in DFT.", "clusters": "A value “on a cluster” is the slab's in HSE06-D3(BJ), plus the named method's less HSE06-D3(BJ)'s on C15H31IrO6Si4, which is cut from each structure around the reacting atoms, with H on its 8 cut bonds. A gas is its own cluster. Those runs are our DFT code's, all-electron and scalar-relativistic, with the functionals in x2c-TZVPPall with added diffuse functions, and with no counterpoise correction. Whatever the cluster leaves out, such as most of a molecule's binding by dispersion, stays the hybrid's. As a test of the cut, the change from r²SCAN+rVV10 to HSE06-D3(BJ) in the barrier differs by 0.03 eV between cluster and slab, or 1% of that value.", "zero_point_terms": "They are harmonic, from the vibrations of 15 atoms at and around the reacting bonds, with all the others held. Each is for r²SCAN+rVV10's own states, and needn't suit a method whose value is between others. None is given for a value whose free molecule isn't wholly among those atoms.", "warnings": "The optimiser's points go through the program's interface for dynamics, which can warn of a trajectory's energy whenever the search jumps to an unrelated structure. A real change of electronic state at a given structure shows against its single point, and is then listed as a doubt."}, "known_errors": ["This sort of step hasn't been checked against measurements. Where 17 of our saddles' energies from the gas were set against experiments, mostly for small molecules on silicon and metals, r²SCAN+rVV10 was off by 0.38 eV on average (70% of their mean size), and too low in 16. On the same structures the error was 0.30 eV (55%) in rev-vdW-DF2, 0.28 eV (51%) in RPBE.", "In 97 random steps of this kind, searched with one potential, a second search with twice the tries found a path more than 0.1 eV lower, or one with no barrier, in 16, where barriers averaged 0.9 eV. Three slower ones hadn't ended, and neither search can find a mechanism that wasn't among its routes.", "On our structures, mostly of non-metals, VASP's single points repeated 133 of r²SCAN+rVV10's barriers to 0.008 eV on average (1% of their mean size), and 159 reaction energies to 0.012 eV (1%). A finer k-mesh moved such values by under 0.01 eV on average (under 1%), and by 0.17 eV at most.", "Energies are electronic ones, extrapolated to no smearing, with no zero-point, thermal or entropy terms and no spin–orbit coupling. They hold for this slab and coverage, and the slab's size wasn't varied for this case."], "doubts": ["Some of these results are doubtful; see the notes after them."], "reacting_bonds": {"site_and_mechanism": "at a SiH bonded to three Si, with that group's own hydrogen", "bonds_to_form": ["H79–O98", "Ir81–Si55"], "bonds_to_break": ["Si55–H79"], "bonds_free_to_break_or_stay": ["Ir81–O98", "Ir81–O102"]}, "outcome": "Two saddles were found on the path.", "values": [{"quantity": "barrier", "definition": "The energy of saddle 1 less that of the path's start. It's the path's largest rise from a minimum to a later saddle. In RPBE, another of the path's saddles or minima gives a larger value, which is the one given.", "eV": {"r²SCAN+rVV10": 1.87, "HSE06-D3(BJ)": 1.92, "rev-vdW-DF2": 1.84, "RPBE": 2.53, "ωB97M-V on a cluster": 1.83}, "agreement": "The slab's 3 methods with dispersion span 0.08 eV, or 4% of r²SCAN+rVV10's value.", "zero_point_term_to_add_eV": {"r²SCAN+rVV10": -0.05}}, {"quantity": "saddle's energy from the gas", "definition": "The energy of saddle 1 less that of the reactants apart. It's negative where the saddle lies below the gas's level. In RPBE, another of the path's saddles or minima gives a larger value, which is the one given.", "eV": {"r²SCAN+rVV10": 1.23, "HSE06-D3(BJ)": 1.07, "rev-vdW-DF2": 1.2, "RPBE": 3.04, "ωB97M-V on a cluster": 1.02}, "agreement": "The slab's 3 methods with dispersion agree on the sign, and span 0.16 eV, or 13% of r²SCAN+rVV10's value. RPBE, without dispersion, has the same sign as r²SCAN+rVV10."}, {"quantity": "reverse barrier", "definition": "The energy of saddle 1 less that of the path's end. It's the largest such rise on the way back from the path's end. In RPBE, another of the path's saddles or minima gives a larger value, which is the one given.", "eV": {"r²SCAN+rVV10": 1.48, "HSE06-D3(BJ)": 1.53, "rev-vdW-DF2": 1.39, "RPBE": 1.0, "ωB97M-V on a cluster": 1.43}, "agreement": "The slab's 3 methods with dispersion span 0.14 eV, or 9% of r²SCAN+rVV10's value.", "zero_point_term_to_add_eV": {"r²SCAN+rVV10": -0.14}}, {"quantity": "largest rise", "definition": "Each method's own largest rise from one state to a later one, between the reactants and the products, among the states that it calculated. In r²SCAN+rVV10 it's from the path's start to saddle 1.", "eV": {"r²SCAN+rVV10": 1.87, "HSE06-D3(BJ)": 1.92, "rev-vdW-DF2": 1.84, "RPBE": 3.04, "ωB97M-V on a cluster": 1.83}, "agreement": "The slab's 3 methods with dispersion span 0.08 eV, or 4% of r²SCAN+rVV10's value.", "zero_point_term_to_add_eV": {"r²SCAN+rVV10": -0.05}}, {"quantity": "adsorption energy", "definition": "The energy of the path's start less that of the reactants apart. It's negative where the gas binds, before it reacts. Only places near the reacting sites were searched.", "eV": {"r²SCAN+rVV10": -0.64, "HSE06-D3(BJ)": -0.85, "rev-vdW-DF2": -0.64, "RPBE": 0.51, "ωB97M-V on a cluster": -0.81}, "agreement": "The slab's 3 methods with dispersion agree on the sign, and span 0.21 eV, or 33% of r²SCAN+rVV10's value. RPBE, without dispersion, has the opposite sign to r²SCAN+rVV10."}, {"quantity": "reaction energy", "definition": "The energy of the products apart less that of the reactants apart. It's negative where the step releases energy. The surface after was relaxed from this path's end, and may not be in its lowest form.", "eV": {"r²SCAN+rVV10": 0.74, "HSE06-D3(BJ)": 0.4, "rev-vdW-DF2": 0.66, "RPBE": 1.33, "ωB97M-V on a cluster": 0.59}, "agreement": "The slab's 3 methods with dispersion agree on the sign, and span 0.34 eV, or 46% of r²SCAN+rVV10's value. RPBE, without dispersion, has the same sign as r²SCAN+rVV10."}, {"quantity": "reaction energy to the lowest product found", "definition": "The same equation's energy, to the lowest product of a separate search over sites and conformers, which a learned potential proposed and DFT relaxed. No path to that product was calculated. This case's series take this value. Its route or site, before it relaxed: at a SiH bonded to three Si, with that group's own hydrogen. In it Si55 is bonded to Ir81, Si47, Si42 and Si54; Ir81 is bonded to O112, O98, O116, O102 and Si55.", "eV": {"r²SCAN+rVV10": -0.17, "HSE06-D3(BJ)": -0.57, "rev-vdW-DF2": -0.26, "RPBE": 0.72}, "agreement": "The slab's 3 methods with dispersion agree on the sign, and span 0.40 eV, or 235% of r²SCAN+rVV10's value. RPBE, without dispersion, has the opposite sign to r²SCAN+rVV10."}, {"quantity": "reaction energy before anything leaves", "definition": "The energy of the path's end less that of the reactants apart.", "eV": {"r²SCAN+rVV10": -0.25, "HSE06-D3(BJ)": -0.45, "rev-vdW-DF2": -0.18, "RPBE": 2.03, "ωB97M-V on a cluster": -0.41}, "agreement": "The slab's 3 methods with dispersion agree on the sign, and span 0.27 eV, or 108% of r²SCAN+rVV10's value. RPBE, without dispersion, has the opposite sign to r²SCAN+rVV10."}, {"quantity": "desorption energy of what leaves", "definition": "The energy of the products apart less that of the path's end. It includes the surface's relaxation afterwards, and no barrier to it was searched for.", "eV": {"r²SCAN+rVV10": 0.99, "HSE06-D3(BJ)": 0.85, "rev-vdW-DF2": 0.84, "RPBE": -0.7, "ωB97M-V on a cluster": 1.01}, "agreement": "The slab's 3 methods with dispersion agree on the sign, and span 0.15 eV, or 15% of r²SCAN+rVV10's value. RPBE, without dispersion, has the opposite sign to r²SCAN+rVV10."}], "notes": ["No rate is given, since the barrier or the vibrations that were calculated don't support one."], "states": {"about": "All of these are r²SCAN+rVV10's, unless a key names another method. An atom's number is its place in the cell, and a bonded neighbour is any atom within about 1.3 times the sum of the covalent radii, which at a saddle can be a mere contact. Energies count from the surface before the step, with any arriving gas far away. An imaginary wavenumber is from DFT's curvature along a direction that the optimiser's model gave, so its size is a lower limit. Stiff vibrations are the harmonic ones above 1300 cm⁻¹, of the atoms around the reacting bonds alone. Bader's charges are left out where their basins were doubtful, and on a slab with covalent bonds between like atoms, where their signs can mislead. Löwdin's are on another scale, and are too positive by the electrons that their orbitals miss, as their mean shows. A slab's gap and edges are those of the whole thin slab at its k-points, surface states and underside included, so they aren't the material's own. Those points omit Γ, so they can overstate even the slab's gap, and serve only to compare states. Where a molecule has no bound empty level, its LUMO is a state of its box. The dipole is the whole cell's, and is positive where its positive end is on top.", "in_order": [{"state": "the surface before the step", "is": "a minimum", "lengths_Å": {"Si55–H79": 1.49}, "stiff_vibrations_per_cm": [2155, 2161], "bonded_neighbours_Å": {"Si55": "H79 1.49, Si42 2.36, Si47 2.36, Si54 2.41", "H79": "Si55 1.49"}, "loewdin_charges_e": {"Si55": 0.15, "H79": -0.04, "mean of all atoms": 0.04}, "gap_eV": {"r²SCAN+rVV10": 1.69, "HSE06-D3(BJ)": 2.12}, "band_edges_from_the_vacuum_eV": {"r²SCAN+rVV10": {"highest_filled": -5.24, "lowest_empty": -3.56}, "HSE06-D3(BJ)": {"highest_filled": -5.49, "lowest_empty": -3.37}}, "dipole_e_Å": 0.04}, {"state": "the arriving gas", "is": "a molecule of IrC₁₅H₂₁O₆", "lengths_Å": {"Ir81–O98": 2.0, "Ir81–O102": 2.01}, "stiff_vibrations_per_cm": [1440, 1529], "bonded_neighbours_Å": {"Ir81": "O98 2.00, O112 2.00, O116 2.00, O88 2.00, O102 2.01, O84 2.01", "O98": "C97 1.28, Ir81 2.00", "O102": "C100 1.28, Ir81 2.01"}, "loewdin_charges_e": {"Ir81": 1.29, "O98": -0.42, "O102": -0.42, "mean of all atoms": 0.04}, "homo_lumo_gap_eV": {"r²SCAN+rVV10": 2.82, "HSE06-D3(BJ)": 3.86}}, {"state": "the path's start", "is": "a minimum", "energy_eV": -0.64, "lengths_Å": {"H79–O98": 2.69, "Ir81–Si55": 5.19, "Si55–H79": 1.49, "Ir81–O98": 2.01, "Ir81–O102": 2.01}, "stiff_vibrations_per_cm": [1430, 1520, 2179, 2185], "bonded_neighbours_Å": {"Si55": "H79 1.49, Si42 2.35, Si47 2.36, Si54 2.41", "H79": "Si55 1.49", "Ir81": "O116 2.00, O112 2.00, O84 2.00, O102 2.01, O98 2.01, O88 2.02", "O98": "C97 1.28, Ir81 2.01", "O102": "C100 1.28, Ir81 2.01"}, "loewdin_charges_e": {"Si55": 0.15, "H79": -0.04, "Ir81": 1.29, "O98": -0.42, "O102": -0.42, "mean of all atoms": 0.04}, "gap_eV": {"r²SCAN+rVV10": 1.37, "HSE06-D3(BJ)": 2.11}, "dipole_e_Å": 0.24}, {"state": "saddle 1", "is": "a saddle", "energy_eV": 1.23, "lengths_Å": {"H79–O98": 2.34, "Ir81–Si55": 3.56, "Si55–H79": 1.53, "Ir81–O98": 2.74, "Ir81–O102": 2.03}, "angles_deg": {"Si55–H79–O98": 118, "Ir81–O98–H79": 50, "H79–Si55–Ir81": 20, "O98–Ir81–Si55": 63, "O102–Ir81–Si55": 113}, "imaginary_wavenumber_per_cm": 83, "stiff_vibrations_per_cm": [1427, 1571, 1822, 2208], "bonded_neighbours_Å": {"Si55": "H79 1.53, Si47 2.36, Si42 2.38, Si54 2.40", "H79": "Si55 1.53", "Ir81": "O84 1.96, O116 2.01, O112 2.02, O88 2.02, O102 2.03", "O98": "C97 1.25", "O102": "C100 1.29, Ir81 2.03"}, "loewdin_charges_e": {"Si55": 0.21, "H79": -0.09, "Ir81": 1.27, "O98": -0.48, "O102": -0.47, "mean of all atoms": 0.04}, "gap_eV": {"r²SCAN+rVV10": 1.65, "HSE06-D3(BJ)": 2.1}, "dipole_e_Å": 0.67}, {"state": "intermediate 1", "is": "a minimum", "energy_eV": 0.57, "lengths_Å": {"H79–O98": 2.26, "Ir81–Si55": 2.6, "Si55–H79": 1.74, "Ir81–O98": 3.32, "Ir81–O102": 2.03}, "other_bonds_since_the_reactants": "H79–Ir81 formed"}, {"state": "saddle 2", "is": "a saddle", "energy_eV": 0.7, "lengths_Å": {"H79–O98": 1.55, "Ir81–Si55": 2.49, "Si55–H79": 2.09, "Ir81–O98": 3.06, "Ir81–O102": 2.03}, "angles_deg": {"Si55–H79–O98": 135, "Ir81–O98–H79": 20, "H79–Si55–Ir81": 42, "O98–Ir81–Si55": 74, "O102–Ir81–Si55": 109}, "imaginary_wavenumber_per_cm": 665, "stiff_vibrations_per_cm": [1350, 1490, 1590, 2185], "bonded_neighbours_Å": {"Si55": "Si47 2.39, Si42 2.44, Si54 2.45, Ir81 2.49", "H79": "Ir81 1.69", "Ir81": "H79 1.69, O116 2.02, O102 2.03, O88 2.03, O112 2.04, O84 2.10, Si55 2.49", "O98": "C97 1.26", "O102": "C100 1.28, Ir81 2.03"}, "loewdin_charges_e": {"Si55": 0.09, "H79": 0.14, "Ir81": 1.17, "O98": -0.43, "O102": -0.44, "mean of all atoms": 0.04}, "gap_eV": {"r²SCAN+rVV10": 1.65, "HSE06-D3(BJ)": 2.08}, "dipole_e_Å": 1.02}, {"state": "the path's end", "is": "a minimum", "energy_eV": -0.25, "lengths_Å": {"H79–O98": 0.98, "Ir81–Si55": 2.38, "Si55–H79": 3.25, "Ir81–O98": 3.41, "Ir81–O102": 2.09}, "stiff_vibrations_per_cm": [1348, 1459, 1478, 2180, 3405], "bonded_neighbours_Å": {"Si55": "Ir81 2.38, Si47 2.41, Si42 2.42, Si54 2.44", "H79": "O98 0.98", "Ir81": "O116 1.98, O112 2.02, O88 2.02, O102 2.09, O84 2.17, Si55 2.38", "O98": "H79 0.98, C97 1.31", "O102": "C100 1.28, Ir81 2.09"}, "loewdin_charges_e": {"Si55": 0.02, "H79": 0.4, "Ir81": 1.04, "O98": -0.36, "O102": -0.45, "mean of all atoms": 0.04}, "gap_eV": {"r²SCAN+rVV10": 1.33, "HSE06-D3(BJ)": 1.86}, "dipole_e_Å": 1.15}, {"state": "the surface after the step", "is": "a minimum", "lengths_Å": {"Ir81–Si55": 2.32}, "stiff_vibrations_per_cm": [2166], "bonded_neighbours_Å": {"Si55": "Ir81 2.32, Si42 2.38, Si47 2.39, Si54 2.42", "Ir81": "O116 1.94, O112 2.00, O88 2.03, O84 2.16, Si55 2.32"}, "loewdin_charges_e": {"Si55": 0.01, "Ir81": 0.99, "mean of all atoms": 0.04}, "gap_eV": {"r²SCAN+rVV10": 1.14, "HSE06-D3(BJ)": 1.82}, "band_edges_from_the_vacuum_eV": {"r²SCAN+rVV10": {"highest_filled": -4.04, "lowest_empty": -2.9}, "HSE06-D3(BJ)": {"highest_filled": -4.28, "lowest_empty": -2.46}}, "dipole_e_Å": 0.81}, {"state": "the leaving gas", "is": "a molecule of C₅H₈O₂", "lengths_Å": {"H79–O98": 1.04}, "stiff_vibrations_per_cm": [1330, 1547, 1637, 2488], "bonded_neighbours_Å": {"H79": "O98 1.04", "O98": "H79 1.04, C97 1.31", "O102": "C100 1.25"}, "loewdin_charges_e": {"H79": 0.4, "O98": -0.42, "O102": -0.44, "mean of all atoms": 0.04}, "homo_lumo_gap_eV": {"r²SCAN+rVV10": 4.02, "HSE06-D3(BJ)": 4.88}}]}, "structures": {"about": "Positions in Å of the reacting groups and the atoms that hold them, with the vacuum along +z. The slab is periodic in its plane, so two bonded atoms may be printed a cell apart. The minima and saddles are r²SCAN+rVV10's.", "the path's start": "Si42 6.88 9.44 13.71; Si47 9.58 12.15 13.75; Si54 10.35 8.65 14.97; Si55 8.65 10.35 14.96; H79 8.23 10.70 16.35; Ir81 10.57 10.30 19.79; C82 12.39 7.28 22.17; C83 12.13 8.18 21.01; O84 11.21 9.05 21.22; C85 12.86 8.03 19.83; C86 12.75 8.77 18.65; C87 13.69 8.46 17.52; O88 11.93 9.72 18.42; H89 11.50 6.66 22.35; H90 13.25 6.63 22.01; H91 12.55 7.87 23.07; H92 13.61 7.25 19.83; H93 14.21 7.52 17.68; H94 14.43 9.26 17.43; H95 13.14 8.42 16.58; C96 8.80 13.58 17.77; C97 9.80 12.79 18.56; O98 9.67 11.52 18.47; C99 10.75 13.47 19.33; C100 11.70 12.92 20.20; C101 12.70 13.82 20.87; O102 11.81 11.69 20.52; H103 8.60 13.09 16.81; H104 7.85 13.59 18.32; H105 9.12 14.60 17.61; H106 10.76 14.55 19.23; H107 13.71 13.52 20.57; H108 12.63 13.69 21.95; H109 12.55 14.86 20.61; C110 7.18 11.14 22.21; C111 8.07 10.46 21.21; O112 9.23 10.97 21.12; C113 7.57 9.39 20.47; C114 8.23 8.64 19.48; C115 7.52 7.50 18.82; O116 9.42 8.83 19.06; H117 7.70 11.20 23.17; H118 6.23 10.62 22.34; H119 6.99 12.17 21.89; H120 6.55 9.09 20.68; H121 7.61 7.61 17.73; H122 8.02 6.56 19.08; H123 6.47 7.44 19.10", "saddle 1": "Si42 6.89 9.46 13.79; Si47 9.60 12.15 13.78; Si54 10.37 8.58 14.92; Si55 8.73 10.34 15.02; H79 8.51 10.69 16.49; Ir81 9.37 10.83 18.48; C82 10.86 9.29 22.10; C83 10.80 9.61 20.63; O84 9.76 10.30 20.33; C85 11.78 9.17 19.77; C86 11.87 9.38 18.38; C87 13.05 8.77 17.68; O88 11.04 10.03 17.67; H89 9.98 8.72 22.39; H90 11.76 8.72 22.35; H91 10.85 10.22 22.67; H92 12.58 8.59 20.21; H93 13.19 7.74 18.00; H94 13.96 9.32 17.93; H95 12.92 8.80 16.60; C96 6.98 14.66 18.01; C97 8.28 13.91 17.87; O98 8.35 12.95 17.08; C99 9.35 14.36 18.69; C100 10.47 13.63 19.01; C101 11.66 14.30 19.65; O102 10.66 12.37 18.83; H103 6.64 15.06 17.05; H104 6.22 13.94 18.32; H105 7.03 15.46 18.74; H106 9.28 15.36 19.10; H107 12.52 14.21 18.98; H108 11.92 13.79 20.58; H109 11.47 15.35 19.85; C110 5.58 11.85 20.18; C111 6.68 11.03 19.59; O112 7.75 11.67 19.33; C113 6.46 9.66 19.36; C114 7.35 8.75 18.79; C115 7.02 7.30 18.78; O116 8.50 9.03 18.30; H117 5.99 12.72 20.69; H118 4.97 11.27 20.87; H119 4.92 12.20 19.38; H120 5.51 9.27 19.69; H121 7.43 6.82 17.90; H122 7.48 6.83 19.66; H123 5.94 7.12 18.83", "saddle 2": "Si42 6.93 9.50 13.89; Si47 9.59 12.12 13.80; Si54 10.38 8.56 14.92; Si55 8.77 10.38 15.21; H79 8.52 11.93 16.59; Ir81 8.89 10.70 17.68; C82 9.85 9.75 21.83; C83 9.99 9.87 20.34; O84 9.00 10.41 19.75; C85 11.15 9.41 19.72; C86 11.46 9.45 18.35; C87 12.79 8.89 17.92; O88 10.74 9.90 17.40; H89 8.95 9.16 22.05; H90 10.71 9.28 22.29; H91 9.69 10.74 22.26; H92 11.90 8.96 20.36; H93 13.03 7.99 18.49; H94 13.57 9.63 18.12; H95 12.80 8.68 16.86; C96 6.57 14.76 17.91; C97 7.84 14.02 17.61; O98 7.93 13.37 16.53; C99 8.86 14.13 18.58; C100 9.98 13.34 18.68; C101 11.15 13.75 19.54; O102 10.17 12.22 18.09; H103 6.26 15.41 17.09; H104 5.78 14.02 18.04; H105 6.66 15.34 18.83; H106 8.77 14.94 19.30; H107 12.03 13.82 18.90; H108 11.35 12.98 20.28; H109 10.98 14.71 20.02; C110 4.91 11.61 19.05; C111 6.10 10.80 18.64; O112 7.08 11.49 18.20; C113 6.06 9.41 18.77; C114 7.05 8.53 18.36; C115 6.93 7.08 18.68; O116 8.13 8.83 17.72; H117 5.24 12.45 19.66; H118 4.19 11.02 19.60; H119 4.43 12.02 18.16; H120 5.18 8.98 19.22; H121 7.44 6.48 17.93; H122 7.42 6.90 19.65; H123 5.89 6.77 18.76", "the path's end": "Si42 6.93 9.49 13.86; Si47 9.58 12.11 13.82; Si54 10.38 8.59 14.93; Si55 8.73 10.36 15.24; H79 8.42 13.24 16.72; Ir81 8.72 10.68 17.60; C82 9.39 10.36 21.95; C83 9.62 10.30 20.46; O84 8.70 10.82 19.76; C85 10.80 9.71 19.98; C86 11.23 9.59 18.65; C87 12.53 8.91 18.37; O88 10.62 9.99 17.60; H89 8.43 9.89 22.18; H90 10.18 9.88 22.52; H91 9.32 11.41 22.25; H92 11.47 9.31 20.72; H93 13.14 8.81 19.26; H94 13.08 9.45 17.59; H95 12.32 7.91 17.97; C96 6.18 14.91 18.27; C97 7.45 14.19 18.01; O98 7.61 13.79 16.77; C99 8.41 14.01 18.99; C100 9.60 13.31 18.73; C101 10.82 13.52 19.56; O102 9.72 12.50 17.75; H103 6.01 15.68 17.51; H104 5.36 14.21 18.19; H105 6.18 15.36 19.26; H106 8.28 14.53 19.93; H107 11.61 13.91 18.90; H108 11.18 12.56 19.93; H109 10.66 14.21 20.38; C110 4.67 11.51 18.63; C111 5.91 10.74 18.33; O112 6.85 11.42 17.80; C113 5.98 9.39 18.68; C114 7.05 8.52 18.48; C115 6.98 7.12 18.99; O116 8.16 8.80 17.91; H117 4.88 12.23 19.42; H118 3.85 10.87 18.94; H119 4.36 12.07 17.74; H120 5.10 8.96 19.15; H121 7.51 6.46 18.31; H122 7.49 7.08 19.96; H123 5.95 6.80 19.11"}, "notes_on_the_results": {"doubts": ["In saddle 1 the molecule comes within 2.4 Å of its periodic image, so the values are those of a crowded layer.", "The relaxation of the arriving gas ran out of steps, with a largest force of 0.04 eV/Å."]}, "run_times": ["search for the step's paths with the learned potential PET-MAD and D3(BJ) (123 atoms): 9,627 s on 16 vCPUs (Intel Xeon).", "first guesses at the step's saddles with the learned potential PET-MAD and D3(BJ), 2 runs (123 atoms): 543 to 783 s each on 16 vCPUs (AMD EPYC).", "searches for saddles and their ends with a learned potential, and not DFT, 3 runs (123 atoms): 70 to 96 s each on one shared H100.", "turning groups about their bonds, with no energies: 2 s on 4 vCPUs (AMD EPYC).", "relaxations with a learned potential, and not DFT, 2 runs (108 to 123 atoms): 27 to 32 s each on one shared H100.", "checks of the proposed structures with the learned potential PET-MAD and D3(BJ), 2 runs (123 atoms): 164 to 659 s each on 8 vCPUs (AMD EPYC).", "r²SCAN+rVV10 relaxation in our DFT code, with the learned potential PET-MAD choosing the steps, 8 runs (80 to 123 atoms): 80 to 437 s each on 16 vCPUs (AMD EPYC, Intel Xeon, Intel Xeon 6975P-C).", "r²SCAN+rVV10 single point in our DFT code, with a search for lower electronic states, 13 runs (80 to 123 atoms): 61 to 595 s each on 16 vCPUs (AMD EPYC, Intel Xeon).", "r²SCAN+rVV10 relaxation of a molecule in our DFT code, with the learned potential PET-MAD choosing the steps, 2 runs (43 atoms): 656 to 686 s each on 16 vCPUs (AMD EPYC, AMD EPYC 9R45).", "r²SCAN+rVV10 single point of a molecule in our DFT code, with a search for lower electronic states (43 atoms): 65 s on 16 vCPUs (AMD EPYC).", "r²SCAN+rVV10 search for saddles and their ends in our DFT code, with the learned potential PET-MAD choosing the steps, 3 runs (123 atoms): 957 to 4,926 s each on 16 vCPUs (AMD EPYC, Intel Xeon).", "search for the lowest product with the learned potential PET-MAD and D3(BJ) (123 atoms): 633 s on 16 vCPUs (AMD EPYC).", "r²SCAN+rVV10 relaxation of a molecule in our DFT code, with the learned potential PET-MAD choosing the steps, 2 runs (15 atoms): 52 to 95 s each on 8 vCPUs (Intel Xeon).", "r²SCAN+rVV10 single point of a molecule in our DFT code, with a search for lower electronic states, 2 runs (15 atoms): 85 to 90 s each on 8 vCPUs (Intel Xeon).", "rev-vdW-DF2 single point in our DFT code, with a search for lower electronic states, 2 runs (80 to 108 atoms): 61 to 132 s each on 16 vCPUs (Intel Xeon).", "RPBE single point in our DFT code, with a search for lower electronic states, 2 runs (80 to 108 atoms): 44 to 67 s each on 16 vCPUs (AMD EPYC, Intel Xeon).", "HSE06-D3(BJ) single point in our DFT code, with a search for lower electronic states, 2 runs (80 to 108 atoms): 259 to 893 s each on 16 vCPUs (AMD EPYC, Intel Xeon).", "ωB97M-V single point in our DFT code, with a search for lower electronic states (108 atoms): 2,974 s on 16 vCPUs (AMD EPYC).", "rev-vdW-DF2 single point of a molecule in our DFT code, with a search for lower electronic states (43 atoms): 114 s on 16 vCPUs (Intel Xeon).", "RPBE single point of a molecule in our DFT code, with a search for lower electronic states (43 atoms): 22 s on 16 vCPUs (AMD EPYC).", "HSE06-D3(BJ) single point of a molecule in our DFT code, with a search for lower electronic states (43 atoms): 166 s on 16 vCPUs (AMD EPYC).", "rev-vdW-DF2 single point of a molecule in our DFT code, with a search for lower electronic states (15 atoms): 49 s on 8 vCPUs (Intel Xeon).", "RPBE single point of a molecule in our DFT code, with a search for lower electronic states (15 atoms): 38 s on 8 vCPUs (Intel Xeon).", "HSE06-D3(BJ) single point of a molecule in our DFT code, with a search for lower electronic states (15 atoms): 89 s on 8 vCPUs (Intel Xeon).", "rev-vdW-DF2 single points on 5 structures in our DFT code, with a search for lower electronic states (123 atoms): 416 s on 16 vCPUs (AMD EPYC).", "RPBE single points on 5 structures in our DFT code, with a search for lower electronic states (123 atoms): 291 s on 16 vCPUs (AMD EPYC).", "HSE06-D3(BJ) single points on 5 structures in our DFT code, with a search for lower electronic states (123 atoms): 3,185 s on 16 vCPUs (AMD EPYC).", "r²SCAN+rVV10 force constants by finite differences in our DFT code, 7 runs (43 to 123 atoms): 288 to 1,468 s each on 16 vCPUs (AMD EPYC, Intel Xeon).", "r²SCAN+rVV10 force constants by finite differences in our DFT code (15 atoms): 300 s on 8 vCPUs (Intel Xeon).", "single points of a molecule or a capped cluster in HSE06-D3(BJ), ωB97M-V, r²SCAN+rVV10, in a triple-zeta basis, in our DFT code, 2 runs (14 to 15 atoms): 22 to 24 s each on 8 vCPUs (Intel Xeon).", "single points of a molecule or a capped cluster in HSE06-D3(BJ), ωB97M-V, r²SCAN+rVV10, in a triple-zeta basis, in our DFT code, 6 runs (42 to 57 atoms): 121 to 301 s each on 16 vCPUs (AMD EPYC, Intel Xeon)."]}